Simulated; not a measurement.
{"formula": "CaYMo2O6", "space_group": "Pm", "property": "magnetic ordering temperature, exchange couplings and magnons", "method": {"name": "r²SCAN+U (U = 2.7 eV on Mo) fit to collinear orders' energies, with a classical Monte Carlo", "program": "The DFT code and UppASD 6.0.2", "known_error": "On oxides and fluorides with a U it was mostly too low, and came within a quarter of the measured ordering temperature for 7 of 9 in our first test but only 1 of 11 in a second, where it gave 0.1 to 2 times the measured one, and it was far too high for a ferromagnetic iodide."}, "notes": ["These values belong to the calculated collinear order, which may well not be the real one, and another order would have others.", "The couplings are from the energies of collinear orders, with the relaxed crystal held. 51 runs were made, in cells of up to 80 atoms. The k-meshes have 12 to 24 points.", "The model leaves out anisotropy, which can hold a collinear order against a small gain.", "The Curie–Weiss temperature is much rougher than an ordering temperature, and can have the wrong sign where couplings compete.", "A coupling's neighbours are the number of such pairs that an atom of its first site has, on average.", "With a U the couplings and magnons may still be too strong. Classical spins order too low, which can hide that in the temperature.", "An element's sites are numbered as they come in the structure.", "The remaining notes are on the crystal's structure and ground state.", "The gap in r²SCAN+U may be too narrow, but a U on Mo or W can also open a gap in a crystal that is really a metal.", "r²SCAN+U can choose the wrong magnetic order, or give one to a crystal that really has none.", "With a U, an order of the d orbitals can distort a crystal far more than it really does."], "caution": "Some of these results are doubtful; see the notes after them.", "values": {"neel_temperature_K": null, "mean_field_temperature_K": null, "curie_weiss_temperature_K": -100, "model_keeps_the_order": false, "magnon_bandwidth_meV": null, "mean_spins_with_what_they_induce_μB": {"Mo1": 3.0, "Mo2": 2.0}, "chief_couplings": [{"pair": "Mo1–Mo2", "distance_Å": 3.88, "neighbours": 1, "spins": "parallel", "J_meV": 6.7}, {"pair": "Mo1–Mo2", "distance_Å": 3.93, "neighbours": 1, "spins": "opposed", "J_meV": -11.0}, {"pair": "Mo1–Mo2", "distance_Å": 3.94, "neighbours": 1, "spins": "parallel", "J_meV": 0.19}, {"pair": "Mo1–Mo2", "distance_Å": 3.96, "neighbours": 1, "spins": "opposed", "J_meV": -2.3}, {"pair": "Mo1–Mo2", "distance_Å": 5.55, "neighbours": 1, "spins": "opposed", "J_meV": -0.17}, {"pair": "Mo1–Mo2", "distance_Å": 5.55, "neighbours": 1, "spins": "opposed", "J_meV": 0.16}, {"pair": "Mo1–Mo2", "distance_Å": 5.61, "neighbours": 1, "spins": "parallel", "J_meV": -0.33}, {"pair": "Mo1–Mo2", "distance_Å": 5.61, "neighbours": 1, "spins": "parallel", "J_meV": 0.27}, {"pair": "Mo1–Mo2", "distance_Å": 5.61, "neighbours": 1, "spins": "opposed", "J_meV": -0.26}, {"pair": "Mo1–Mo2", "distance_Å": 5.61, "neighbours": 1, "spins": "parallel", "J_meV": -0.16}, {"pair": "Mo1–Mo1", "distance_Å": 3.96, "neighbours": 1, "spins": "opposed", "J_meV": -10.8}, {"pair": "Mo1–Mo1", "distance_Å": 4.0, "neighbours": 1, "spins": "opposed", "J_meV": -6.9}, {"pair": "Mo1–Mo1", "distance_Å": 5.42, "neighbours": 2, "spins": "opposed", "J_meV": -1.1}, {"pair": "Mo1–Mo1", "distance_Å": 5.69, "neighbours": 2, "spins": "parallel", "J_meV": -2.7}, {"pair": "Mo1–Mo1", "distance_Å": 6.93, "neighbours": 2, "spins": "opposed", "J_meV": -0.15}, {"pair": "Mo1–Mo1", "distance_Å": 7.84, "neighbours": 2, "spins": "opposed", "J_meV": 0.7}, {"pair": "Mo2–Mo2", "distance_Å": 3.98, "neighbours": 1, "spins": "opposed", "J_meV": -5.1}, {"pair": "Mo2–Mo2", "distance_Å": 3.98, "neighbours": 1, "spins": "opposed", "J_meV": -4.0}, {"pair": "Mo2–Mo2", "distance_Å": 7.84, "neighbours": 2, "spins": "opposed", "J_meV": 0.5}]}, "structure": {"cell": {"a": 5.418, "b": 7.955, "c": 5.687, "beta": 90.24}, "sites": [["Ca", "1a", 0, 0, 0], ["Ca", "1b", 0.4931, 0.5, 0.3889], ["Y", "1a", 0.4616, 0, 0.5109], ["Y", "1b", 0.9684, 0.5, 0.8826], ["Mo", "2c", 0.4854, 0.2487, 0.949], ["Mo", "2c", 0.9805, 0.2505, 0.4428], ["O", "1a", 0.5961, 0, 0.8878], ["O", "1a", 0.8537, 0, 0.3949], ["O", "1b", 0.0931, 0.5, 0.5018], ["O", "1b", 0.3596, 0.5, 0.9956], ["O", "2c", 0.1789, 0.1897, 0.7335], ["O", "2c", 0.2909, 0.1891, 0.2611], ["O", "2c", 0.6964, 0.3131, 0.649], ["O", "2c", 0.8063, 0.3132, 0.1453]], "relaxed_in": "r²SCAN+U (U = 2.7 eV on Mo)", "starting_structure": "a guess, made by putting other elements into another crystal's structure, and relaxing or resizing it with learned potentials"}, "ground_state": {"method": "r²SCAN+U", "program": "dft", "energy_above_hull_meV_per_atom": 9, "magnetic_order": "antiferromagnetic"}, "notes_on_the_results": {"notes": ["They are fitted to E = −Σ J e·e over pairs of unit vectors, so a positive J favours parallel spins. There are 30 couplings, out to 7.8 Å, which take in those of longer bonds. Of the couplings, 11 are too small to tell from none, and taken as none. The fit misses the energies by 0.19 meV per spin, where those energies span 35 meV per spin. One of the orders lies 1.6 meV per spin below the calculated order.", "All of one atom's couplings add up to: Mo1 +33.7, Mo2 +28.3 meV. In such a sum each counts as positive where it favours this order. In the model, parallel spins lie 27 meV per spin above this order, with the structure held.", "Cooled in UppASD, the model ends in another collinear order, 1.6 meV per spin below this order. That gain is 9.2% of the cooled state's energy. In that state the Mo1–Mo2 pairs at 3.96 Å that are opposed in this order have a mean cosine of +1.00, and the Mo1–Mo1 pairs at 5.69 Å that are parallel in this order have a mean cosine of −1.00.", "In a classical Monte Carlo (UppASD) the cooled state orders at 84 K, against 140 K in mean field. Since that state isn't the collinear order that was calculated, neither of its temperatures is given as a value.", "With the same couplings, quantum spins that all had one S would have mean-field and Curie–Weiss temperatures (S + 1)/S times as large as these classical ones. But the model's moments differ in size, and if the real spins do too, no such factor holds.", "The remaining notes are on the crystal's structure and ground state.", "The crystal's relaxation began in space group Pmn2_1 with 20 atoms in the primitive cell, and didn't keep that symmetry.", "Against the structure on which the magnetic orders were first compared, the lowest one's relaxation shifts atoms by up to 0.07 Å."]}, "run_times": {"this_property": ["r²SCAN+U single point, 51 runs (spin-polarised): from 20 s (40 atoms, 24 k-points) to 2.1 min (80 atoms, 12 k-points) on 16 vCPUs, summing to 67 min.", "UppASD, classical Heisenberg Monte Carlo temperature scan with the model's ground state (8 spins and 68 couplings per cell, supercells of some thousands of spins): 22 s on 16 vCPUs (Intel Xeon).", "Together these used 18 vCPU-hours."]}}